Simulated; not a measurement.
{"formula": "W3Te2Se4", "space_group": "P-6m2", "property": "point defect", "of": {"defect": "interstitial Te"}, "method": {"name": "r²SCAN+rVV10 supercell at one k-point, searched from several starting structures in PBEsol, corrected for its size, and set against HSE06's band edges", "program": "VASP 6.6.1, with our DFT code for the band edges and the permittivity, and pydefect 0.10.1 for the correction"}, "notes": ["Charges from 0 to −2 were calculated, in a supercell of 81 atoms whose images lie 10.1 Å apart. There, at one mean-value k-point, away from Γ, VASP relaxed 14 defect structures with PBEsol, and then, with r²SCAN+rVV10, the best at each charge that the defect held. A relaxation stops, often at its first step in the second functional, once it is predicted to gain under 4 meV more in the first or 8 meV in the second, and that gain is counted. One that runs out of steps may have up to 50 meV left. The size correction (after Kumagai and Oba) uses a static permittivity of 6.0 to 16.1 by axis.", "Only its likeliest places were calculated, so a lower one may have been missed. Only the nearest neighbours are listed, so longer bonds may be left out.", "The remaining notes are on the crystal's structure and ground state.", "Without spin–orbit coupling, a narrow gap in r²SCAN+rVV10 of a compound of Sb, Te, Hg or Tl can be too wide as well as too narrow.", "With spin–orbit coupling a gap in r²SCAN+rVV10 is usually too narrow, so it needn't be nearer the real one than the gap without."], "caution": "Some of these results are doubtful; see the notes after them.", "structure": {"cell": {"a": 3.373, "c": 20.91}, "sites": [["W", "1a", 0, 0, 0], ["W", "2h", "1/3", "2/3", 0.3295], ["Te", "2h", "1/3", "2/3", 0.0893], ["Se", "2g", 0, 0, 0.251], ["Se", "2g", 0, 0, 0.4079]], "relaxed_in": "r²SCAN+rVV10", "starting_structure": "a calculated one from the Alexandria database"}, "values": {"host_band_gap_eV": 1.09, "stable_charges": [0], "further_charges_may_be_stable": true, "transition_levels": [], "formation_energy_with_fermi_level_at_valence_band_top_eV": {"0": 1.65, "-2": 4.46}, "formation_energy_with_fermi_level_in_mid_gap_eV": 1.65, "growth_for_these_energies": {"favours_the_defect": "most", "chemical_potentials_from_elements_at_0_K_eV": {"Te": 0.0}, "in_equilibrium_with": ["the phases into which the crystal would decompose, in its place", "elemental Te"]}, "opposite_growth": {"chemical_potentials_from_elements_at_0_K_eV": {"Te": -0.17}, "in_equilibrium_with": ["the phases into which the crystal would decompose, in its place", "elemental W", "solid WTe₂ from the Materials Project"], "adds_to_formation_energy_eV": 0.17}}, "ground_state": {"method": "r²SCAN+rVV10", "program": "our DFT code", "energy_above_hull_meV_per_atom": 50, "magnetic_order": "none"}, "notes_on_the_results": {"notes": ["Aligned by the mean electrostatic potential, HSE06's valence-band top lies 0.15 eV below r²SCAN+rVV10's, and its conduction-band bottom 0.14 eV above r²SCAN+rVV10's, whose gap is 0.80 eV with the supercell's settings. These values leave out spin–orbit coupling, which narrows the ground state's gap by 0.24 eV. Unless it is said below, a deep level stays put while those edges move, so its depth changes by that edge's shift.", "The defect is neutral at every Fermi level, with no level in the gap. No negative state was found to be stable in the gap (though the crossing (0/−2) lies only 0.31 eV inside the conduction band).", "At a charge of 0, it has 3 W at 2.72 Å, and 18 Se atoms have moved 2.0 to 2.5 Å off their sites.", "At a charge of −2 it or the atoms near it can rearrange, but the best such structure that was found misses being stable by 0.63 eV where it comes nearest: it has 6 Se at 2.95 Å.", "These energies put the crystal 50 meV per atom above its competing phases of other formulas, so it is taken as level with them, which narrows the chemical potentials' range or fixes them.", "At a charge of 0 at least one starting structure didn't settle, or rearranged the whole cell, and is left out. No run was made at a positive charge, since the search stops where PBEsol shows no level of the defect's own for more holes, so such a state isn't ruled out.", "With the Fermi level at the valence-band top, the formation energy is 3.91 eV at a charge of −1. By these runs that charge is never stable, and in a larger cell the defect may not keep it."], "on_the_method": {"known_error": "This sort of defect wasn't checked systematically, but donors' levels deeper than 0.1 eV were 0.4 eV from measured ones on average, and anion vacancies' 0.6 eV; formation energies were 0.5 eV off for Schottky and Frenkel pairs, nearly all in halides, and a like calculation of neutral oxygen vacancies was 0.8 eV off."}}, "run_times": {"this_property": ["Our DFT code, r²SCAN single point, 2 runs (9 atoms): 12 s (98 k-points) and 16 s (242 k-points) on 4 vCPUs (AMD EPYC).", "Our DFT code, r²SCAN single point with band energies, 2 runs (9 atoms, 98 k-points): 12 s (bands at 6 k-points) and 16 s (bands at 39 k-points) on 4 vCPUs (AMD EPYC).", "Our DFT code, HSE06 single point with band energies (9 atoms, 128 k-points, bands at 3 k-points): 1.8 min on 16 vCPUs (AMD EPYC).", "Our DFT code, r²SCAN single point with band energies (9 atoms, 162 k-points, bands at 4 k-points): 12 s on 4 vCPUs (AMD EPYC).", "Our DFT code, r²SCAN DFPT Γ-point phonons, permittivity and Born charges with their ground state (9 atoms, 242 k-points, further k-points of its own for the field's response): 75 s on 16 vCPUs (AMD EPYC).", "pydefect, finite-size charge corrections, 6 runs: 3 to 4 s each on 4 vCPUs (AMD EPYC), summing to 20 s.", "Its runs, timed or not, include those on the perfect crystal, and any on an element, but not those behind its hull of competing phases."]}}